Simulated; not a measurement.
{"formula": "Ra2BiFeO6", "space_group": "Fm-3m", "property": "magnetic ground state among collinear orders", "method": {"name": "r²SCAN+U (U = 2.5 eV on Fe)", "program": "dft", "known_error": "On oxides and halides with a U in our tests, it told rightly whether a magnet has a net moment or is an antiferromagnet in 158 of 184, missed measured ordered moments by 0.3 μB on average, and gave an order to 10 of 11 that really have none."}, "notes": ["The moments are spins alone, and a site's is that within a sphere whose radius is about 0.4 of its atom's shortest bond.", "The values with spin–orbit coupling rest on a further run, with no atom moved and the spins started along c. All the others leave it out.", "Nearly all the compounds of Ra from which the hull is built are copies of like elements' compounds, so a missing competing phase is likelier than usual.", "In our tests on oxides, the gap in r²SCAN with a U missed measured ones by 0.5 eV on average, and was about as often too wide as too narrow."], "caution": "Some of these results are doubtful; see the notes after them.", "structure": {"cell": {"a": 8.372}, "sites": [["Ra", "8c", 0.25, 0.25, 0.25], ["Bi", "4a", 0, 0, 0], ["Fe", "4b", 0.5, 0.5, 0.5], ["O", "24e", 0.2552, 0, 0]], "relaxed_in": "r²SCAN+U (U = 2.5 eV on Fe)", "starting_structure": "a guess, made by putting other elements into another crystal's structure, with its cell estimated from like compounds, by learned potentials and a fit to DFT's volumes"}, "values": {"magnetic_order": "antiferromagnetic", "kind_of_order_is_decided_in_this_method": true, "net_moment_μB_per_formula_unit": 0.0, "site_moments_μB": {"Fe": [3.94, -3.94], "O": [0.05, -0.05, 0.0]}, "with_spin_orbit": {"sizes_of_spin_moments_μB": {"Fe": 3.93}}, "without_it_on_the_same_k_points": {"sizes_of_spin_moments_μB": {"Fe": 3.94}}, "list_of_orders": [{"order": "the ground state's order (spins opposed in 2/3 of the Fe–Fe pairs at 5.92 Å)", "energy_meV_per_magnetic_atom": -118}, {"order": "spins opposed in half of the Fe–Fe pairs at 5.92 Å", "energy_meV_per_magnetic_atom": -78}, {"order": "parallel spins", "energy_meV_per_magnetic_atom": 0}, {"order": "no moments", "energy_meV_per_magnetic_atom": 3482}]}, "ground_state": {"method": "r²SCAN+U", "program": "dft", "energy_above_hull_meV_per_atom": 0}, "notes_on_the_results": {"notes": ["By their coarse meshes of k-points, the list's energies can be several meV off.", "Spins are opposed in 2/3 of the Fe–Fe pairs at 5.92 Å and in none at 8.37 Å. The spins form alternating (100) layers, 4.2 Å apart.", "This is the lowest state found from four collinear starts. The list's distances and energies, per Fe, are from rougher runs with fewer k-points, on the structure relaxed from parallel spins. With the two compared states relaxed and with the full k-points, this state lies 123 meV per Fe below parallel spins.", "In its magnetic order, a distortion strains the crystal by up to 0.2%, which is averaged out in the structure that is given.", "The electrons with a U may settle in several states, and this is the lowest that a search found in this cell."]}}